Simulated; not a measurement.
{"formula": "BeO", "space_group": "P6_3mc", "property": "barrier to an ion's migration", "of": {"ion": "Be", "charge": 2, "mechanism": "interstitial", "path": "the easiest"}, "method": {"name": "HSE06 in a supercell, on paths from nudged elastic bands in the learned potential PET-MAD", "program": "The DFT code, with UPET 0.3.1 and ASE 3.30 for the paths", "known_error": "In our tests on 21 barriers of charged defects in insulators, nearly all of them vacancies, HSE06 missed the measured one by 0.16 eV on average and was too low in 17, where r²SCAN missed by 0.13 eV."}, "notes": ["The barrier is the least energy, above the lowest form of one isolated interstitial, at which the hops that were found join into an endless path. The energy to make the interstitial, its binding to other defects, and zero-point motion are left out.", "The potential's own values, the hops' lengths and the size corrections come from structures that the learned potential PET-MAD relaxed and DFT didn't. The potential was trained on r²SCAN, and has no notion of charge.", "Each energy has its own size correction, for the strain between the defect and its periodic copies, which the potential finds in a cell of 216 atoms.", "HSE06 samples the supercell's whole zone with one special k-point.", "Fixed settings of the search for hops, unless a run says otherwise: BFGS relaxes the defect's forms to 0.015 eV/Å or for 150 steps, whichever comes first. A band starts with 5 to 9 images between its ends, and has springs of 1 eV/Å² and the improved tangent. FIRE moves it to 0.3 eV/Å or for 25 steps, and then, with its top image climbing and looser limits for the others, to 0.04 eV/Å or for 80 steps. A band that passes a resting place is split there. A top image that hasn't settled is then moved on its own, by BFGS. A hop is given up if its ends relax to other places, if over 0.12 eV/Å is left on its top image, or if an atom jumps over 2.2 Å between images. In a larger cell BFGS relaxes each form and saddle to 0.01 eV/Å or for 110 steps, with a saddle kept from moving along its band. Any band still running 120 minutes into the search is stopped, and so is any relaxation at 180 minutes.", "Fixed settings of DFT's correction of a hop: it takes up to 10 quasi-Newton steps, which start from the potential's force constants and move no atom over 0.2 Å. They end once the next is predicted to change the energy by under 0.02 eV, or 0.06 after the last that is allowed, and that change is added. A saddle whose first forces reach 0.15 eV/Å (rms) is also tested by a step off it, if any step is left. HSE06 takes its own such steps after the semilocal functional's, from that one's geometry and force constants wherever it has settled the cell.", "The remaining notes are on the crystal's structure and ground state.", "The gap in r²SCAN is typically 20 to 30% too narrow, by our tests."], "caution": "Some of these results are doubtful; see the notes after them.", "values": {"barrier_eV": 0.33, "hops_calculated_in_DFT": [{"between": "form A and form B", "atoms_move_by_Å": [1.54, 1.48], "saddle_above_the_lowest_form_eV": 0.33}], "energy_above_the_lowest_form_eV": {"form A": 0.0, "form B": 0.01}, "neighbours_of_the_ion_that_moves_farthest": {"at_the_limiting_saddle": "3 O at 1.52 to 1.55 Å and 3 Be at 1.92 to 2.24 Å", "nearest_other_atom_there": "O at 2.19 Å", "nearest_O_there_had_they_not_moved": "1.47 to 1.60 Å"}, "size_correction_in_the_barrier_eV": -0.12, "by_the_learned_potential_alone": {"barrier_eV": 0.52, "energies_along_the_limiting_hop_without_size_correction_eV": [0.0, 0.1, 0.34, 0.64, 0.44, 0.16, 0.08], "limiting_hop_bows_by_Å": 0.4}}, "structure": {"cell": {"a": 2.69, "c": 4.37}, "sites": [["Be", "2b", "1/3", "2/3", 0], ["O", "2b", "1/3", "2/3", 0.3777]], "relaxed_in": "r²SCAN", "starting_structure": "a measured one from the Crystallography Open Database"}, "ground_state": {"method": "r²SCAN", "program": "dft", "energy_above_hull_meV_per_atom": 0, "magnetic_order": "none"}, "notes_on_the_results": {"notes": ["The supercell has 72 atoms and repeats every 8.1 Å, with the crystal's lattice held. The interstitial is made by adding Be²⁺, against a uniform background charge, so no polaron goes with it. The lattice is r²SCAN's, and HSE06's own could give another barrier. The potential has no notion of charge, so its own energies may be those of another charge.", "As the potential relaxes it, without DFT, the interstitial can rest in several forms. Form A is at (0.00, 0.00, 0.24), with 3 O at 1.58 Å and 6 Be at 2.06 to 2.10 Å. Form B, which is 0.05 eV higher, is a pair of Be atoms 2.13 Å apart, in place of one on a site of Be. Form C, which is 0.63 eV higher, is at (0.67, 0.33, 0.21), with 4 O at 1.47 to 1.62 Å and 1 Be at 1.70 Å.", "The path that was followed crosses the crystal in the ab plane. With other hops, which only the potential followed here and puts no higher than the limiting one, a path crosses the crystal in all three directions.", "For comparison, r²SCAN by the DFT code puts the limiting saddle 0.35 eV above the same form of the interstitial, with the same correction for the cell's size, where HSE06 has 0.33.", "On the interstitial and the saddle as r²SCAN had relaxed them, HSE06 found forces of 0.02 and 0.02 eV/Å (rms), so small that the gain from relaxing was only estimated.", "HSE06's barrier was sought only for the easiest path. In the semilocal functional, the easiest path takes 0.35 eV, and joining hops into one network in all three directions takes 0.35 eV, by a calculation that rests partly on structures which only the potential relaxed.", "In the supercell the potential has 0.64 eV for the saddle that limits its own easiest path, and on the same structures, with no atom moved, a second potential, PET-OMat, has 1.02 eV.", "The search follows a limited number of forms and hops, and can miss a lower path. Of 12 candidate hops, 7 were followed to a saddle, and 4 of those proved to be several hops in a row."]}, "run_times": {"this_property": ["HSE06 single point, 4 runs: from 2 s (4 atoms, 144 k-points) to 27 s (73 atoms, 1 k-point, charged cell) on 16 vCPUs (AMD EPYC), summing to 79 s.", "r²SCAN single point, 7 runs: from 1 s (4 atoms, 144 k-points) to 12 s (73 atoms, 1 k-point, charged cell) on 4 vCPUs (AMD EPYC), summing to 65 s.", "The learned potential PET-MAD, relaxations and nudged elastic bands for an interstitial's hops (73 atoms, at least 7 paths, minima and saddles relaxed again with 217 atoms): 11 min on 16 vCPUs (AMD EPYC).", "The learned potential PET-MAD, finite-difference Hessian to precondition DFT's steps, 3 runs (73 atoms): 49 to 56 s each on 4 vCPUs (Intel Xeon), summing to 2.7 min.", "Together these used 3.7 vCPU-hours."]}}